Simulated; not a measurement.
{"formula": "Sr5(BO3)3Br", "space_group": "C222_1", "property": "refractive index and optical absorption", "method": {"name": "r²SCAN by independent particles, moved to HSE06's gap, without excitons, local fields, phonons or spin–orbit coupling", "program": "dft", "known_error": "In our tests on 54 crystals with direct gaps over 1.2 eV, it missed the refractive index measured below the gap by 3% on average, while Abbe numbers were about a quarter too high, and absorption near the edge was often only half the measured."}, "notes": ["The remaining notes are on the crystal's structure and ground state.", "The gap in r²SCAN is typically 20 to 30% too narrow, by our tests."], "values": {"refractive_index_at_long_wavelengths": 1.71, "electronic_permittivity": 2.94, "refractive_index_at_589_nm": 1.73, "refractive_index_at_589_nm_by_polarisation": {"along a": 1.74, "along b": 1.73, "along c": 1.73}, "birefringence_at_long_wavelengths": 0.011, "birefringence_at_589_nm": 0.011, "abbe_number": 57, "onset_of_direct_absorption_at_1_per_μm_eV": 6.54, "onset_above_band_gap_eV": 0.91, "onset_of_direct_absorption_at_10_per_μm_eV": 7.37, "direct_absorption_at_589_nm_per_μm": 0, "efficiency_of_an_ideal_solar_cell_0.5_μm_thick_by_direct_absorption_percent": 0.0}, "structure": {"cell": {"a": 10.052, "b": 14.142, "c": 7.584}, "sites": [["Sr", "4a", 0.2423, 0, 0], ["Sr", "4b", 0, 0.3631, 0.25], ["Sr", "4b", 0, 0.6355, 0.25], ["Sr", "8c", 0.1375, 0.1305, 0.4282], ["B", "4a", 0.627, 0, 0], ["B", "8c", 0.1947, 0.2113, 0.0278], ["O", "4a", 0.4887, 0, 0], ["O", "8c", 0.1174, 0.1469, 0.1166], ["O", "8c", 0.1429, 0.2988, 0.986], ["O", "8c", 0.1738, 0.3112, 0.4856], ["O", "8c", 0.1918, 0.498, 0.8399], ["Br", "4b", 0, 0.9378, 0.25]], "relaxed_in": "r²SCAN", "starting_structure": "a calculated one from the Materials Project"}, "ground_state": {"method": "r²SCAN", "program": "dft", "energy_above_hull_meV_per_atom": 10, "magnetic_order": "none"}, "notes_on_the_results": {"notes": ["Every transition is moved up by 1.03 eV, which makes the least direct gap 5.75 eV, as in HSE06. The band gap in HSE06 is 5.63 eV, and without phonons nothing is absorbed between the two.", "The transition across r²SCAN's least direct gap, at Γ, is weak: its Kane energy 2|p|²/m is 0.02 eV, as a mean over polarisations (0.00 along a, 0.06 along b and 0.00 along c). The first transition at that point whose mean Kane energy is 1 eV or more lies 0.76 eV higher.", "Direct absorption that is under 1 per μm, but can still matter in a thick piece, begins at the least direct gap of 5.75 eV.", "Some polarisation reaches 1 per μm at 6.49 eV, and at 6.77 eV all of them do, a spread of 0.29 eV. By axis, it is first reached at 6.49 eV along a, 6.67 eV along b and 6.77 eV along c.", "Up to 13 eV, the mean ε₂, smoothed, has a peak of 4.3 at 9.6 eV.", "The onsets share the error of HSE06's gap. In our tests on crystals other than halides to which it gave 4 to 6 eV, HSE06 missed 14 measured band gaps by 0.4 eV on average, nearly always too narrow, and 28 edges of absorption by as much, either way."]}, "run_times": {"this_property": ["HSE06 single point with band energies (36 atoms, 3×3×3 k-mesh, bands at 6 k-points): 1.9 min on 16 vCPUs (AMD EPYC).", "r²SCAN single point with independent-particle optics, 2 runs (36 atoms, 36 k-points): 87 s (1 k-point for the optics, 120 empty bands) and 24 min (163 empty bands) on 4 vCPUs (AMD EPYC).", "Together these used 2.2 vCPU-hours."]}}